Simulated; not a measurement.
{"material": "amorphous Al₀.₈Mg₀.₂O₁.₄ on 4H-SiC", "family": "amorphous insulators on GaN and silicon carbide", "design": {"channel": "4H-SiC", "host": "Al", "guest": "Mg", "share": 0.2, "nitrogen": 0}, "what": "one periodic stack of amorphous Al₀.₈Mg₀.₂O₁.₄ and 4H-SiC(0001), with two interfaces", "formula": "Al40Mg10C120H24O82Si120", "method": "Quenched from the melt with the learned potential PET-MAD, and partly relaxed in r²SCAN with the channel's inner planes held. The barriers use this stack's line-up, HSE06 edges for the channel, and dielectric-dependent PBE0 edges for the vibrating glass. The channel is two mirrored halves, whose backs are capped with hydrogen and face each other across a gap.", "check_against_measurements": {"summary": "Barriers for holes were compared with 18 photoemission values from three groups, mostly of simple oxides on GaN. A change of insulator within one group's values was 0.63 eV off, against 1.03 eV for predicting no change, but among the metal oxides alone it was hardly better than predicting no change. Barriers for electrons failed the same check (1.6 eV off, no better than no change), and oxynitrides, the interface's own dipole and the other properties are unchecked.", "properties": {"barrier for holes": {"bar": "missed, with an error in a change of 0.63 eV, where 0.5 was allowed and predicting no change gives 1.03", "least_change_taken_as_resolved": "0.65 eV"}}, "failed": {"barrier for electrons": "an error in a change of 1.63 eV, against a bar of 0.50 and 1.60 for predicting no change"}}, "known_limit": "Against 12 measured cases on GaN and SiC, ten of this method's conduction edges were within about 0.8 eV, as often high as low. MgO's was about 3 eV too low, and that of an oxide of Al and Ti 1.5 eV too high. So a change in the barrier for electrons between insulators was no better than predicting none.", "caveats": ["By our own rule, a cell is partly crystallised if its cations' strongest Bragg peak is over half a perfect crystal's. Glassy ones have 0.15 to 0.4 of it, and some lie between.", "The hybrid's gaps of these glasses can miss those of real films by about 2 eV either way. Silica's is 9.9 eV against a measured 8.9 (Afanas'ev and Stesmans, 2000), and MgO's barriers on GaN are 2.3 eV for holes and 0.1 for electrons, against a measured 1.2 and 2.8 (Supardan and colleagues, 2019)."], "against_photoemission": "This very pair wasn't compared. In the check's Al₂O₃ on 4H-SiC, the insulator's conduction edge over the channel's valence edge is 0.82 eV below one group's measured value, and the barrier for holes is 0.71 eV above one group's measured value. This design may miss by another amount.", "quench_ps": 13.8, "partly_crystallised": false, "strongest_bragg_peak_of_the_cations": 0.277, "barriers_ev": {"electrons": 1.65, "holes": 2.195}, "r2scan_gap_at_one_k_point_ev": 1.083, "largest_force_left_ev_angstrom": 0.058, "structure_from_learned_potential": {"lattice_angstrom": [[9.228, 5.328, 0.0], [-9.228, 5.328, 0.0], [0.0, 0.0, 44.619]], "sites_fractional": [["Si", 0.9945, 0.4948, 0.6152], ["Si", 0.1674, 0.8353, 0.6138], ["Si", 0.003, 0.0037, 0.6138], ["Si", 0.1613, 0.3373, 0.6163], ["Si", 0.3332, 0.6718, 0.6156], ["Si", 0.3355, 0.1795, 0.615], ["Si", 0.5006, 0.5044, 0.614], ["Si", 0.6699, 0.8367, 0.6142], ["Si", 0.4983, 0.0049, 0.615], ["Si", 0.6658, 0.3349, 0.6136], ["Si", 0.8326, 0.6659, 0.6132], ["Si", 0.8325, 0.1642, 0.6131], ["C", 0.164, 0.6656, 0.6011], ["C", 0.3333, 0.0064, 0.6006], ["C", 0.1663, 0.1723, 0.6006], ["C", 0.3317, 0.5029, 0.6017], ["C", 0.5014, 0.8377, 0.6015], ["C", 0.5016, 0.3389, 0.5998], ["C", 0.6667, 0.6698, 0.5998], ["C", 0.8345, 0.9998, 0.5996], ["C", 0.6658, 0.1671, 0.6005], ["C", 0.8328, 0.5004, 0.5997], ["C", 0.0003, 0.8348, 0.6005], ["C", 0.9968, 0.3324, 0.5997], ["Si", 0.166, 0.666, 0.5583], ["Si", 0.3335, 0.0015, 0.5581], ["Si", 0.1666, 0.168, 0.5581], ["Si", 0.3325, 0.5003, 0.5585], ["Si", 0.5001, 0.8341, 0.5583], ["Si", 0.5, 0.3342, 0.5576], ["Si", 0.6664, 0.6671, 0.5576], ["Si", 0.8336, 0.9998, 0.5574], ["Si", 0.6663, 0.1665, 0.5578], ["Si", 0.8334, 0.4999, 0.5576], ["Si", 0.0002, 0.8336, 0.5578], ["Si", 0.9997, 0.3333, 0.5577], ["C", 0.1667, 0.5, 0.5438], ["C", 0.3333, 0.8333, 0.5438], ["C", 0.1667, 1.0, 0.5438], ["C", 0.3333, 0.3333, 0.5438], ["C", 0.5, 0.6667, 0.5438], ["C", 0.5, 0.1667, 0.5438], ["C", 0.6667, 0.5, 0.5438], ["C", 0.8333, 0.8333, 0.5438], ["C", 0.6667, 1.0, 0.5438], ["C", 0.8333, 0.3333, 0.5438], ["C", 0.0, 0.6667, 0.5438], ["C", 0.0, 0.1667, 0.5438], ["Si", 0.1667, 0.5, 0.5013], ["Si", 0.3333, 0.8333, 0.5013], ["Si", 0.1667, 1.0, 0.5013], ["Si", 0.3333, 0.3333, 0.5013], ["Si", 0.5, 0.6667, 0.5013], ["Si", 0.5, 0.1667, 0.5013], ["Si", 0.6667, 0.5, 0.5013], ["Si", 0.8333, 0.8333, 0.5013], ["Si", 0.6667, 1.0, 0.5013], ["Si", 0.8333, 0.3333, 0.5013], ["Si", 0.0, 0.6667, 0.5013], ["Si", 0.0, 0.1667, 0.5013], ["C", 0.1667, 0.6667, 0.4872], ["C", 0.3333, 0.0, 0.4872], ["C", 0.1667, 0.1667, 0.4872], ["C", 0.3333, 0.5, 0.4872], ["C", 0.5, 0.8333, 0.4872], ["C", 0.5, 0.3333, 0.4872], ["C", 0.6667, 0.6667, 0.4872], ["C", 0.8333, 0.0, 0.4872], ["C", 0.6667, 0.1667, 0.4872], ["C", 0.8333, 0.5, 0.4872], ["C", 0.0, 0.8333, 0.4872], ["C", 0.0, 0.3333, 0.4872], ["Si", 0.1667, 0.6667, 0.4449], ["Si", 0.3333, 0.0, 0.4449], ["Si", 0.1667, 0.1667, 0.4449], ["Si", 0.3333, 0.5, 0.4449], ["Si", 0.5, 0.8333, 0.4449], ["Si", 0.5, 0.3333, 0.4449], ["Si", 0.6667, 0.6667, 0.4449], ["Si", 0.8333, 0.0, 0.4449], ["Si", 0.6667, 0.1667, 0.4449], ["Si", 0.8333, 0.5, 0.4449], ["Si", 0.0, 0.8333, 0.4449], ["Si", 0.0, 0.3333, 0.4449], ["C", 1.0, 0.5, 0.4309], ["C", 0.1667, 0.8333, 0.4309], ["C", 0.0, 0.0, 0.4309], ["C", 0.1667, 0.3333, 0.4309], ["C", 0.3333, 0.6667, 0.4309], ["C", 0.3333, 0.1667, 0.4309], ["C", 0.5, 0.5, 0.4309], ["C", 0.6667, 0.8333, 0.4309], ["C", 0.5, 1.0, 0.4309], ["C", 0.6667, 0.3333, 0.4309], ["C", 0.8333, 0.6667, 0.4309], ["C", 0.8333, 0.1667, 0.4309], ["Si", 1.0, 0.5, 0.3885], ["Si", 0.1667, 0.8333, 0.3885], ["Si", 0.0, 0.0, 0.3885], ["Si", 0.1667, 0.3333, 0.3885], ["Si", 0.3333, 0.6667, 0.3885], ["Si", 0.3333, 0.1667, 0.3885], ["Si", 0.5, 0.5, 0.3885], ["Si", 0.6667, 0.8333, 0.3885], ["Si", 0.5, 1.0, 0.3885], ["Si", 0.6667, 0.3333, 0.3885], ["Si", 0.8333, 0.6667, 0.3885], ["Si", 0.8333, 0.1667, 0.3885], ["C", 0.1667, 0.6667, 0.3743], ["C", 0.3333, 0.0, 0.3743], ["C", 0.1667, 0.1667, 0.3743], ["C", 0.3333, 0.5, 0.3743], ["C", 0.5, 0.8333, 0.3743], ["C", 0.5, 0.3333, 0.3743], ["C", 0.6667, 0.6667, 0.3743], ["C", 0.8333, 0.0, 0.3743], ["C", 0.6667, 0.1667, 0.3743], ["C", 0.8333, 0.5, 0.3743], ["C", 0.0, 0.8333, 0.3743], ["C", 0.0, 0.3333, 0.3743], ["H", 0.1667, 0.6667, 0.3503], ["H", 0.3333, 0.0, 0.3503], ["H", 0.1667, 0.1667, 0.3503], ["H", 0.3333, 0.5, 0.3503], ["H", 0.5, 0.8333, 0.3503], ["H", 0.5, 0.3333, 0.3503], ["H", 0.6667, 0.6667, 0.3503], ["H", 0.8333, 0.0, 0.3503], ["H", 0.6667, 0.1667, 0.3503], ["H", 0.8333, 0.5, 0.3503], ["H", 0.0, 0.8333, 0.3503], ["H", 0.0, 0.3333, 0.3503], ["Si", 0.0066, 0.5035, 0.001], ["Si", 0.1741, 0.8436, 0.9984], ["Si", 0.0061, 0.0078, 0.999], ["Si", 0.17, 0.3333, 0.9996], ["Si", 0.3338, 0.6728, 0.0017], ["Si", 0.3374, 0.1701, 0.0002], ["Si", 0.5031, 0.5146, 0.9979], ["Si", 0.6723, 0.8407, 0.0016], ["Si", 0.5003, 0.9983, 0.9999], ["Si", 0.6687, 0.3375, 0.0072], ["Si", 0.8364, 0.6701, 0.9984], ["Si", 0.8416, 0.1718, 0.0013], ["C", 0.167, 0.6735, 0.0143], ["C", 0.3386, 0.0046, 0.0145], ["C", 0.1717, 0.1702, 0.0146], ["C", 0.334, 0.5035, 0.0136], ["C", 0.5031, 0.8361, 0.0153], ["C", 0.5032, 0.3428, 0.0125], ["C", 0.6717, 0.6719, 0.0137], ["C", 0.8386, 0.0056, 0.0146], ["C", 0.6691, 0.1687, 0.0131], ["C", 0.8377, 0.5034, 0.0137], ["C", 0.0036, 0.8376, 0.0122], ["C", 0.0049, 0.3371, 0.0149], ["Si", 0.1667, 0.6683, 0.0566], ["Si", 0.3334, 0.9998, 0.0565], ["Si", 0.1671, 0.1669, 0.0564], ["Si", 0.3335, 0.5005, 0.0562], ["Si", 0.5001, 0.8334, 0.057], ["Si", 0.4998, 0.3354, 0.0566], ["Si", 0.6674, 0.6677, 0.0562], ["Si", 0.8348, 0.0009, 0.0567], ["Si", 0.6667, 0.1663, 0.057], ["Si", 0.8344, 0.5012, 0.0571], ["Si", 0.0008, 0.8345, 0.0556], ["Si", 0.0015, 0.3338, 0.0569], ["C", 0.1667, 0.5, 0.0704], ["C", 0.3333, 0.8333, 0.0704], ["C", 0.1667, 1.0, 0.0704], ["C", 0.3333, 0.3333, 0.0704], ["C", 0.5, 0.6667, 0.0704], ["C", 0.5, 0.1667, 0.0704], ["C", 0.6667, 0.5, 0.0704], ["C", 0.8333, 0.8333, 0.0704], ["C", 0.6667, 1.0, 0.0704], ["C", 0.8333, 0.3333, 0.0704], ["C", 0.0, 0.6667, 0.0704], ["C", 0.0, 0.1667, 0.0704], ["Si", 0.1667, 0.5, 0.1129], ["Si", 0.3333, 0.8333, 0.1129], ["Si", 0.1667, 1.0, 0.1129], ["Si", 0.3333, 0.3333, 0.1129], ["Si", 0.5, 0.6667, 0.1129], ["Si", 0.5, 0.1667, 0.1129], ["Si", 0.6667, 0.5, 0.1129], ["Si", 0.8333, 0.8333, 0.1129], ["Si", 0.6667, 1.0, 0.1129], ["Si", 0.8333, 0.3333, 0.1129], ["Si", 0.0, 0.6667, 0.1129], ["Si", 0.0, 0.1667, 0.1129], ["C", 0.1667, 0.6667, 0.127], ["C", 0.3333, 0.0, 0.127], ["C", 0.1667, 0.1667, 0.127], ["C", 0.3333, 0.5, 0.127], ["C", 0.5, 0.8333, 0.127], ["C", 0.5, 0.3333, 0.127], ["C", 0.6667, 0.6667, 0.127], ["C", 0.8333, 0.0, 0.127], ["C", 0.6667, 0.1667, 0.127], ["C", 0.8333, 0.5, 0.127], ["C", 0.0, 0.8333, 0.127], ["C", 0.0, 0.3333, 0.127], ["Si", 0.1667, 0.6667, 0.1693], ["Si", 0.3333, 0.0, 0.1693], ["Si", 0.1667, 0.1667, 0.1693], ["Si", 0.3333, 0.5, 0.1693], ["Si", 0.5, 0.8333, 0.1693], ["Si", 0.5, 0.3333, 0.1693], ["Si", 0.6667, 0.6667, 0.1693], ["Si", 0.8333, 0.0, 0.1693], ["Si", 0.6667, 0.1667, 0.1693], ["Si", 0.8333, 0.5, 0.1693], ["Si", 0.0, 0.8333, 0.1693], ["Si", 0.0, 0.3333, 0.1693], ["C", 1.0, 0.5, 0.1833], ["C", 0.1667, 0.8333, 0.1833], ["C", 0.0, 0.0, 0.1833], ["C", 0.1667, 0.3333, 0.1833], ["C", 0.3333, 0.6667, 0.1833], ["C", 0.3333, 0.1667, 0.1833], ["C", 0.5, 0.5, 0.1833], ["C", 0.6667, 0.8333, 0.1833], ["C", 0.5, 1.0, 0.1833], ["C", 0.6667, 0.3333, 0.1833], ["C", 0.8333, 0.6667, 0.1833], ["C", 0.8333, 0.1667, 0.1833], ["Si", 1.0, 0.5, 0.2257], ["Si", 0.1667, 0.8333, 0.2257], ["Si", 0.0, 0.0, 0.2257], ["Si", 0.1667, 0.3333, 0.2257], ["Si", 0.3333, 0.6667, 0.2257], ["Si", 0.3333, 0.1667, 0.2257], ["Si", 0.5, 0.5, 0.2257], ["Si", 0.6667, 0.8333, 0.2257], ["Si", 0.5, 1.0, 0.2257], ["Si", 0.6667, 0.3333, 0.2257], ["Si", 0.8333, 0.6667, 0.2257], ["Si", 0.8333, 0.1667, 0.2257], ["C", 0.1667, 0.6667, 0.2399], ["C", 0.3333, 0.0, 0.2399], ["C", 0.1667, 0.1667, 0.2399], ["C", 0.3333, 0.5, 0.2399], ["C", 0.5, 0.8333, 0.2399], ["C", 0.5, 0.3333, 0.2399], ["C", 0.6667, 0.6667, 0.2399], ["C", 0.8333, 0.0, 0.2399], ["C", 0.6667, 0.1667, 0.2399], ["C", 0.8333, 0.5, 0.2399], ["C", 0.0, 0.8333, 0.2399], ["C", 0.0, 0.3333, 0.2399], ["H", 0.1667, 0.6667, 0.2638], ["H", 0.3333, 0.0, 0.2638], ["H", 0.1667, 0.1667, 0.2638], ["H", 0.3333, 0.5, 0.2638], ["H", 0.5, 0.8333, 0.2638], ["H", 0.5, 0.3333, 0.2638], ["H", 0.6667, 0.6667, 0.2638], ["H", 0.8333, 0.0, 0.2638], ["H", 0.6667, 0.1667, 0.2638], ["H", 0.8333, 0.5, 0.2638], ["H", 0.0, 0.8333, 0.2638], ["H", 0.0, 0.3333, 0.2638], ["O", 0.7746, 0.7103, 0.7521], ["O", 0.1593, 0.3258, 0.9631], ["O", 0.3414, 0.3999, 0.7052], ["O", 0.5028, 0.9816, 0.9636], ["O", 0.0775, 0.4151, 0.7047], ["O", 0.1095, 0.1916, 0.7515], ["O", 0.3725, 0.0002, 0.9155], ["Al", 0.2959, 0.6447, 0.7628], ["Al", 0.3458, 0.4784, 0.8564], ["O", 0.6373, 0.6419, 0.8077], ["Al", 0.5728, 0.7056, 0.9408], ["O", 0.0576, 0.0098, 0.8557], ["Al", 0.9084, 0.3373, 0.9423], ["O", 0.5628, 0.8589, 0.8133], ["O", 0.272, 0.701, 0.8018], ["O", 0.8347, 0.1468, 0.6501], ["Al", 0.0671, 0.4072, 0.8785], ["O", 0.2444, 0.5616, 0.87], ["O", 0.3776, 0.0073, 0.8143], ["Al", 0.8875, 0.2775, 0.8216], ["Al", 0.4984, 0.4649, 0.8003], ["Al", 0.8121, 0.7294, 0.7901], ["Al", 0.3253, 0.8472, 0.6728], ["Al", 0.4925, 0.2909, 0.8528], ["O", 0.6942, 0.8396, 0.6518], ["Mg", 0.8284, 0.4987, 0.6763], ["O", 0.9733, 0.5157, 0.8827], ["Mg", 0.5459, 0.177, 0.7933], ["O", 0.0122, 0.4557, 0.8105], ["O", 0.5392, 0.3356, 0.8158], ["O", 0.662, 0.3279, 0.6501], ["O", 0.4711, 0.7261, 0.7463], ["O", 0.9449, 0.6348, 0.7095], ["O", 0.9707, 0.4663, 0.6516], ["Al", 0.6614, 0.7863, 0.8356], ["Al", 0.0867, 0.712, 0.8846], ["Al", 0.8091, 0.0912, 0.8797], ["Al", 0.7774, 0.3838, 0.8895], ["Al", 0.0545, 0.1661, 0.9357], ["O", 0.7962, 0.9749, 0.8513], ["O", 0.1536, 0.8085, 0.8507], ["O", 0.8325, 0.6507, 0.9627], ["Mg", 0.2622, 0.5261, 0.6839], ["O", 0.5099, 0.675, 0.8643], ["O", 0.9011, 0.2977, 0.75], ["Al", 0.1459, 0.0497, 0.7619], ["Al", 0.2032, 0.819, 0.729], ["O", 0.0471, 0.3512, 0.9178], ["Al", 0.5124, 0.9018, 0.7353], ["O", 0.5029, 0.5452, 0.9621], ["O", 0.6533, 0.0492, 0.8993], ["O", 0.5134, 0.5176, 0.651], ["O", 0.3393, 0.4419, 0.8182], ["Al", 0.3987, 0.8582, 0.8229], ["Al", 0.7267, 0.1858, 0.7339], ["Al", 0.9005, 0.7617, 0.7234], ["O", 0.1245, 0.0252, 0.8018], ["O", 0.0164, 0.0256, 0.9631], ["O", 0.3233, 0.685, 0.9656], ["O", 0.177, 0.3134, 0.8698], ["Mg", 0.5772, 0.6125, 0.7372], ["O", 0.3458, 0.1716, 0.9645], ["O", 0.8867, 0.27, 0.8632], ["O", 0.5782, 0.0431, 0.7072], ["Al", 0.1867, 0.1585, 0.8767], ["O", 0.2297, 0.4577, 0.7585], ["Al", 0.0737, 0.636, 0.7971], ["O", 0.491, 0.0097, 0.6527], ["O", 0.7178, 0.1547, 0.8077], ["O", 0.3358, 0.6926, 0.6523], ["Al", 0.4323, 0.1138, 0.7284], ["O", 0.8268, 0.9094, 0.799], ["Al", 0.0215, 0.262, 0.7298], ["O", 0.6308, 0.5503, 0.6988], ["Al", 0.5019, 0.0535, 0.8855], ["Al", 0.608, 0.1803, 0.6776], ["Al", 0.2566, 0.0394, 0.9375], ["O", 0.3206, 0.1667, 0.7483], ["O", 0.285, 0.9678, 0.7], ["O", 0.4773, 0.4303, 0.871], ["O", 0.476, 0.773, 0.9204], ["O", 0.2246, 0.7119, 0.9109], ["O", 0.4303, 0.8885, 0.8634], ["Al", 0.8288, 0.6576, 0.9242], ["Al", 0.3076, 0.3368, 0.7433], ["O", 0.3367, 0.2044, 0.6513], ["Mg", 0.1901, 0.5308, 0.9395], ["O", 0.7711, 0.7283, 0.8565], ["O", 0.1833, 0.1284, 0.9155], ["O", 0.3239, 0.1359, 0.8595], ["O", 0.0106, 0.4941, 0.9643], ["Al", 0.9743, 0.032, 0.8226], ["O", 0.9082, 0.0636, 0.9087], ["O", 0.9503, 0.6955, 0.7989], ["O", 0.7308, 0.517, 0.8976], ["O", 0.5946, 0.2121, 0.7516], ["O", 0.847, 0.1761, 0.9641], ["O", 0.3728, 0.931, 0.7499], ["O", 0.2042, 0.87, 0.9613], ["O", 0.6049, 0.2419, 0.8722], ["O", 0.0079, 0.007, 0.6511], ["Al", 0.7096, 0.994, 0.792], ["O", 0.1806, 0.8464, 0.6505], ["O", 0.9964, 0.2004, 0.8137], ["O", 0.2894, 0.7368, 0.7055], ["O", 0.6986, 0.715, 0.9145], ["O", 0.8203, 0.6519, 0.6498], ["O", 0.789, 0.2958, 0.6961], ["O", 0.1296, 0.6544, 0.7559], ["Al", 0.4708, 0.3817, 0.6824], ["Mg", 0.9001, 0.8849, 0.8836], ["Al", 0.6978, 0.6851, 0.6708], ["Al", 0.9603, 0.3067, 0.6738], ["Al", 0.3877, 0.7303, 0.8843], ["Mg", 0.6816, 0.0159, 0.9401], ["O", 0.9341, 0.1409, 0.6992], ["Al", 0.2124, 0.9799, 0.8329], ["Mg", 0.9813, 0.4948, 0.7301], ["O", 0.9901, 0.7802, 0.906], ["O", 0.7602, 0.3159, 0.9256], ["Mg", 0.1531, 0.3781, 0.7974], ["O", 0.6838, 0.0096, 0.754], ["O", 0.5011, 0.2424, 0.6973], ["O", 0.1417, 0.35, 0.6524], ["O", 0.8303, 0.8353, 0.6958], ["Al", 0.8605, 0.9939, 0.6735], ["Al", 0.3496, 0.8396, 0.9396], ["O", 0.4721, 0.4452, 0.7623], ["Al", 0.6376, 0.6018, 0.8798], ["O", 0.6755, 0.853, 0.965], ["O", 0.0738, 0.8874, 0.7404], ["Mg", 0.1886, 0.0241, 0.6704]]}, "structure_after_r2scan": {"lattice_angstrom": [[9.228, 5.328, 0.0], [-9.228, 5.328, 0.0], [0.0, 0.0, 44.619]], "sites_fractional": [["Si", 0.9916, 0.4894, 0.6153], ["Si", 0.1652, 0.8309, 0.6134], ["Si", 0.0004, 0.9987, 0.6139], ["Si", 0.1589, 0.3328, 0.616], ["Si", 0.3314, 0.6672, 0.6152], ["Si", 0.3334, 0.1746, 0.6148], ["Si", 0.4981, 0.5, 0.6138], ["Si", 0.6677, 0.8317, 0.614], ["Si", 0.4961, 0.9998, 0.6147], ["Si", 0.663, 0.3296, 0.6137], ["Si", 0.8305, 0.6609, 0.6131], ["Si", 0.8303, 0.1598, 0.6129], ["C", 0.1618, 0.6612, 0.601], ["C", 0.3316, 0.0025, 0.6005], ["C", 0.1643, 0.1679, 0.6007], ["C", 0.3298, 0.4988, 0.6014], ["C", 0.4999, 0.8337, 0.6012], ["C", 0.4997, 0.3348, 0.5998], ["C", 0.6649, 0.6655, 0.5997], ["C", 0.8326, 0.9958, 0.5995], ["C", 0.6639, 0.1632, 0.6003], ["C", 0.8306, 0.4958, 0.5998], ["C", 0.9982, 0.8307, 0.6003], ["C", 0.9949, 0.3285, 0.5994], ["Si", 0.1653, 0.6649, 0.5583], ["Si", 0.3333, 0.001, 0.5581], ["Si", 0.1662, 0.1672, 0.5582], ["Si", 0.3322, 0.4995, 0.5585], ["Si", 0.5001, 0.8335, 0.5583], ["Si", 0.4998, 0.3335, 0.5577], ["Si", 0.6661, 0.6664, 0.5576], ["Si", 0.8334, 0.9991, 0.5575], ["Si", 0.666, 0.1659, 0.5579], ["Si", 0.833, 0.499, 0.5578], ["Si", 0.9998, 0.8329, 0.5579], ["Si", 0.9993, 0.3326, 0.5578], ["C", 0.1667, 0.5, 0.5438], ["C", 0.3333, 0.8333, 0.5438], ["C", 0.1667, 1.0, 0.5438], ["C", 0.3333, 0.3333, 0.5438], ["C", 0.5, 0.6667, 0.5438], ["C", 0.5, 0.1667, 0.5438], ["C", 0.6667, 0.5, 0.5438], ["C", 0.8333, 0.8333, 0.5438], ["C", 0.6667, 1.0, 0.5438], ["C", 0.8333, 0.3333, 0.5438], ["C", 0.0, 0.6667, 0.5438], ["C", 0.0, 0.1667, 0.5438], ["Si", 0.1667, 0.5, 0.5013], ["Si", 0.3333, 0.8333, 0.5013], ["Si", 0.1667, 1.0, 0.5013], ["Si", 0.3333, 0.3333, 0.5013], ["Si", 0.5, 0.6667, 0.5013], ["Si", 0.5, 0.1667, 0.5013], ["Si", 0.6667, 0.5, 0.5013], ["Si", 0.8333, 0.8333, 0.5013], ["Si", 0.6667, 1.0, 0.5013], ["Si", 0.8333, 0.3333, 0.5013], ["Si", 0.0, 0.6667, 0.5013], ["Si", 0.0, 0.1667, 0.5013], ["C", 0.1667, 0.6667, 0.4872], ["C", 0.3333, 0.0, 0.4872], ["C", 0.1667, 0.1667, 0.4872], ["C", 0.3333, 0.5, 0.4872], ["C", 0.5, 0.8333, 0.4872], ["C", 0.5, 0.3333, 0.4872], ["C", 0.6667, 0.6667, 0.4872], ["C", 0.8333, 0.0, 0.4872], ["C", 0.6667, 0.1667, 0.4872], ["C", 0.8333, 0.5, 0.4872], ["C", 0.0, 0.8333, 0.4872], ["C", 0.0, 0.3333, 0.4872], ["Si", 0.1667, 0.6667, 0.4449], ["Si", 0.3333, 0.0, 0.4449], ["Si", 0.1667, 0.1667, 0.4449], ["Si", 0.3333, 0.5, 0.4449], ["Si", 0.5, 0.8333, 0.4449], ["Si", 0.5, 0.3333, 0.4449], ["Si", 0.6667, 0.6667, 0.4449], ["Si", 0.8333, 0.0, 0.4449], ["Si", 0.6667, 0.1667, 0.4449], ["Si", 0.8333, 0.5, 0.4449], ["Si", 0.0, 0.8333, 0.4449], ["Si", 0.0, 0.3333, 0.4449], ["C", 1.0, 0.5, 0.4309], ["C", 0.1667, 0.8333, 0.4309], ["C", 0.0, 0.0, 0.4309], ["C", 0.1667, 0.3333, 0.4309], ["C", 0.3333, 0.6667, 0.4309], ["C", 0.3333, 0.1667, 0.4309], ["C", 0.5, 0.5, 0.4309], ["C", 0.6667, 0.8333, 0.4309], ["C", 0.5, 1.0, 0.4309], ["C", 0.6667, 0.3333, 0.4309], ["C", 0.8333, 0.6667, 0.4309], ["C", 0.8333, 0.1667, 0.4309], ["Si", 1.0, 0.5, 0.3885], ["Si", 0.1667, 0.8333, 0.3885], ["Si", 0.0, 0.0, 0.3885], ["Si", 0.1667, 0.3333, 0.3885], ["Si", 0.3333, 0.6667, 0.3885], ["Si", 0.3333, 0.1667, 0.3885], ["Si", 0.5, 0.5, 0.3885], ["Si", 0.6667, 0.8333, 0.3885], ["Si", 0.5, 1.0, 0.3885], ["Si", 0.6667, 0.3333, 0.3885], ["Si", 0.8333, 0.6667, 0.3885], ["Si", 0.8333, 0.1667, 0.3885], ["C", 0.1667, 0.6667, 0.3743], ["C", 0.3333, 0.0, 0.3743], ["C", 0.1667, 0.1667, 0.3743], ["C", 0.3333, 0.5, 0.3743], ["C", 0.5, 0.8333, 0.3743], ["C", 0.5, 0.3333, 0.3743], ["C", 0.6667, 0.6667, 0.3743], ["C", 0.8333, 0.0, 0.3743], ["C", 0.6667, 0.1667, 0.3743], ["C", 0.8333, 0.5, 0.3743], ["C", 0.0, 0.8333, 0.3743], ["C", 0.0, 0.3333, 0.3743], ["H", 0.1667, 0.6667, 0.3503], ["H", 0.3333, 0.0, 0.3503], ["H", 0.1667, 0.1667, 0.3503], ["H", 0.3333, 0.5, 0.3503], ["H", 0.5, 0.8333, 0.3503], ["H", 0.5, 0.3333, 0.3503], ["H", 0.6667, 0.6667, 0.3503], ["H", 0.8333, 0.0, 0.3503], ["H", 0.6667, 0.1667, 0.3503], ["H", 0.8333, 0.5, 0.3503], ["H", 0.0, 0.8333, 0.3503], ["H", 0.0, 0.3333, 0.3503], ["Si", 0.0045, 0.4991, 0.0001], ["Si", 0.1721, 0.8395, 0.998], ["Si", 0.0045, 0.0043, 0.9987], ["Si", 0.17, 0.3302, 0.9993], ["Si", 0.3318, 0.6686, 0.0015], ["Si", 0.3367, 0.1667, 0.9996], ["Si", 0.5019, 0.5118, 0.9978], ["Si", 0.6704, 0.8383, 0.0005], ["Si", 0.4973, 0.9938, 0.9995], ["Si", 0.6673, 0.3346, 0.0067], ["Si", 0.8341, 0.6663, 0.9984], ["Si", 0.8409, 0.1683, 0.0015], ["C", 0.1649, 0.6698, 0.0139], ["C", 0.3366, 0.0011, 0.0143], ["C", 0.1711, 0.1671, 0.0144], ["C", 0.3331, 0.5007, 0.0137], ["C", 0.5014, 0.8328, 0.015], ["C", 0.502, 0.3399, 0.0125], ["C", 0.6707, 0.6702, 0.0136], ["C", 0.837, 0.0019, 0.0146], ["C", 0.6674, 0.1655, 0.0129], ["C", 0.8366, 0.5003, 0.0137], ["C", 0.002, 0.8343, 0.0119], ["C", 0.0045, 0.3345, 0.0147], ["Si", 0.1661, 0.6675, 0.0562], ["Si", 0.3329, 0.9991, 0.0562], ["Si", 0.167, 0.1663, 0.0562], ["Si", 0.3332, 0.5, 0.056], ["Si", 0.4998, 0.8327, 0.0567], ["Si", 0.4996, 0.3349, 0.0565], ["Si", 0.6672, 0.6677, 0.0559], ["Si", 0.8345, 0.0001, 0.0565], ["Si", 0.6663, 0.1657, 0.0569], ["Si", 0.8343, 0.5005, 0.0569], ["Si", 0.0006, 0.8339, 0.0553], ["Si", 0.0016, 0.3335, 0.0566], ["C", 0.1667, 0.5, 0.0704], ["C", 0.3333, 0.8333, 0.0704], ["C", 0.1667, 1.0, 0.0704], ["C", 0.3333, 0.3333, 0.0704], ["C", 0.5, 0.6667, 0.0704], ["C", 0.5, 0.1667, 0.0704], ["C", 0.6667, 0.5, 0.0704], ["C", 0.8333, 0.8333, 0.0704], ["C", 0.6667, 1.0, 0.0704], ["C", 0.8333, 0.3333, 0.0704], ["C", 0.0, 0.6667, 0.0704], ["C", 0.0, 0.1667, 0.0704], ["Si", 0.1667, 0.5, 0.1129], ["Si", 0.3333, 0.8333, 0.1129], ["Si", 0.1667, 1.0, 0.1129], ["Si", 0.3333, 0.3333, 0.1129], ["Si", 0.5, 0.6667, 0.1129], ["Si", 0.5, 0.1667, 0.1129], ["Si", 0.6667, 0.5, 0.1129], ["Si", 0.8333, 0.8333, 0.1129], ["Si", 0.6667, 1.0, 0.1129], ["Si", 0.8333, 0.3333, 0.1129], ["Si", 0.0, 0.6667, 0.1129], ["Si", 0.0, 0.1667, 0.1129], ["C", 0.1667, 0.6667, 0.127], ["C", 0.3333, 0.0, 0.127], ["C", 0.1667, 0.1667, 0.127], ["C", 0.3333, 0.5, 0.127], ["C", 0.5, 0.8333, 0.127], ["C", 0.5, 0.3333, 0.127], ["C", 0.6667, 0.6667, 0.127], ["C", 0.8333, 0.0, 0.127], ["C", 0.6667, 0.1667, 0.127], ["C", 0.8333, 0.5, 0.127], ["C", 0.0, 0.8333, 0.127], ["C", 0.0, 0.3333, 0.127], ["Si", 0.1667, 0.6667, 0.1693], ["Si", 0.3333, 0.0, 0.1693], ["Si", 0.1667, 0.1667, 0.1693], ["Si", 0.3333, 0.5, 0.1693], ["Si", 0.5, 0.8333, 0.1693], ["Si", 0.5, 0.3333, 0.1693], ["Si", 0.6667, 0.6667, 0.1693], ["Si", 0.8333, 0.0, 0.1693], ["Si", 0.6667, 0.1667, 0.1693], ["Si", 0.8333, 0.5, 0.1693], ["Si", 0.0, 0.8333, 0.1693], ["Si", 0.0, 0.3333, 0.1693], ["C", 1.0, 0.5, 0.1833], ["C", 0.1667, 0.8333, 0.1833], ["C", 0.0, 0.0, 0.1833], ["C", 0.1667, 0.3333, 0.1833], ["C", 0.3333, 0.6667, 0.1833], ["C", 0.3333, 0.1667, 0.1833], ["C", 0.5, 0.5, 0.1833], ["C", 0.6667, 0.8333, 0.1833], ["C", 0.5, 1.0, 0.1833], ["C", 0.6667, 0.3333, 0.1833], ["C", 0.8333, 0.6667, 0.1833], ["C", 0.8333, 0.1667, 0.1833], ["Si", 1.0, 0.5, 0.2257], ["Si", 0.1667, 0.8333, 0.2257], ["Si", 0.0, 0.0, 0.2257], ["Si", 0.1667, 0.3333, 0.2257], ["Si", 0.3333, 0.6667, 0.2257], ["Si", 0.3333, 0.1667, 0.2257], ["Si", 0.5, 0.5, 0.2257], ["Si", 0.6667, 0.8333, 0.2257], ["Si", 0.5, 1.0, 0.2257], ["Si", 0.6667, 0.3333, 0.2257], ["Si", 0.8333, 0.6667, 0.2257], ["Si", 0.8333, 0.1667, 0.2257], ["C", 0.1667, 0.6667, 0.2399], ["C", 0.3333, 0.0, 0.2399], ["C", 0.1667, 0.1667, 0.2399], ["C", 0.3333, 0.5, 0.2399], ["C", 0.5, 0.8333, 0.2399], ["C", 0.5, 0.3333, 0.2399], ["C", 0.6667, 0.6667, 0.2399], ["C", 0.8333, 0.0, 0.2399], ["C", 0.6667, 0.1667, 0.2399], ["C", 0.8333, 0.5, 0.2399], ["C", 0.0, 0.8333, 0.2399], ["C", 0.0, 0.3333, 0.2399], ["H", 0.1667, 0.6667, 0.2638], ["H", 0.3333, 0.0, 0.2638], ["H", 0.1667, 0.1667, 0.2638], ["H", 0.3333, 0.5, 0.2638], ["H", 0.5, 0.8333, 0.2638], ["H", 0.5, 0.3333, 0.2638], ["H", 0.6667, 0.6667, 0.2638], ["H", 0.8333, 0.0, 0.2638], ["H", 0.6667, 0.1667, 0.2638], ["H", 0.8333, 0.5, 0.2638], ["H", 0.0, 0.8333, 0.2638], ["H", 0.0, 0.3333, 0.2638], ["O", 0.7645, 0.6856, 0.7515], ["O", 0.1641, 0.3223, 0.9628], ["O", 0.336, 0.3776, 0.7047], ["O", 0.4963, 0.9738, 0.9632], ["O", 0.0702, 0.3968, 0.7048], ["O", 0.1005, 0.1631, 0.7496], ["O", 0.3699, 0.9818, 0.9145], ["Al", 0.2845, 0.615, 0.7619], ["Al", 0.3359, 0.4512, 0.856], ["O", 0.6275, 0.6124, 0.8071], ["Al", 0.5724, 0.701, 0.9403], ["O", 0.0485, 0.981, 0.8552], ["Al", 0.9098, 0.3265, 0.9417], ["O", 0.5542, 0.8282, 0.8129], ["O", 0.2629, 0.6702, 0.8011], ["O", 0.83, 0.1396, 0.6497], ["Al", 0.0567, 0.3792, 0.8779], ["O", 0.2327, 0.5346, 0.8695], ["O", 0.3658, 0.9746, 0.8135], ["Al", 0.8778, 0.2475, 0.821], ["Al", 0.4886, 0.4365, 0.7996], ["Al", 0.8018, 0.6989, 0.7895], ["Al", 0.3177, 0.8333, 0.6725], ["Al", 0.4818, 0.2626, 0.8519], ["O", 0.6914, 0.8294, 0.6515], ["Mg", 0.8182, 0.4854, 0.6763], ["O", 0.958, 0.4853, 0.8832], ["Mg", 0.5342, 0.1458, 0.7927], ["O", 0.0036, 0.4263, 0.8106], ["O", 0.5264, 0.3046, 0.8147], ["O", 0.6542, 0.3173, 0.6504], ["O", 0.4568, 0.6977, 0.7438], ["O", 0.9394, 0.6173, 0.7093], ["O", 0.9634, 0.4553, 0.6515], ["Al", 0.6516, 0.7541, 0.8352], ["Al", 0.0729, 0.6834, 0.8844], ["Al", 0.8025, 0.0629, 0.879], ["Al", 0.7632, 0.3568, 0.8903], ["Al", 0.0544, 0.1535, 0.9344], ["O", 0.7866, 0.9408, 0.8516], ["O", 0.1387, 0.7769, 0.8503], ["O", 0.8261, 0.6407, 0.9629], ["Mg", 0.2544, 0.5145, 0.6838], ["O", 0.4977, 0.6455, 0.8643], ["O", 0.8922, 0.2728, 0.7499], ["Al", 0.1383, 0.0248, 0.7616], ["Al", 0.1916, 0.7928, 0.7284], ["O", 0.046, 0.3325, 0.9177], ["Al", 0.5059, 0.8786, 0.7352], ["O", 0.5019, 0.5419, 0.9621], ["O", 0.643, 0.0171, 0.8975], ["O", 0.5098, 0.5103, 0.6508], ["O", 0.3304, 0.4142, 0.8178], ["Al", 0.3899, 0.8273, 0.8218], ["Al", 0.7198, 0.1595, 0.7337], ["Al", 0.892, 0.7418, 0.7231], ["O", 0.1156, 0.9958, 0.8014], ["O", 0.0148, 0.0202, 0.9629], ["O", 0.3167, 0.6753, 0.9655], ["O", 0.1683, 0.2865, 0.869], ["Mg", 0.568, 0.5858, 0.7359], ["O", 0.35, 0.166, 0.964], ["O", 0.8812, 0.24, 0.8623], ["O", 0.5748, 0.0198, 0.7066], ["Al", 0.1768, 0.1307, 0.876], ["O", 0.2175, 0.4271, 0.758], ["Al", 0.064, 0.6058, 0.7968], ["O", 0.4868, 0.001, 0.6523], ["O", 0.707, 0.1238, 0.8077], ["O", 0.3343, 0.6854, 0.6517], ["Al", 0.4236, 0.0901, 0.7281], ["O", 0.8171, 0.8782, 0.7991], ["Al", 0.0171, 0.2439, 0.7298], ["O", 0.6285, 0.5275, 0.6975], ["Al", 0.4943, 0.0262, 0.8837], ["Al", 0.6041, 0.1647, 0.6776], ["Al", 0.2641, 0.0323, 0.9372], ["O", 0.3142, 0.1425, 0.7488], ["O", 0.2789, 0.9502, 0.7001], ["O", 0.4675, 0.4015, 0.8703], ["O", 0.4606, 0.7471, 0.9197], ["O", 0.2131, 0.6904, 0.9104], ["O", 0.419, 0.8603, 0.8622], ["Al", 0.8176, 0.6374, 0.9245], ["Al", 0.3003, 0.3114, 0.7427], ["O", 0.335, 0.1983, 0.6513], ["Mg", 0.194, 0.5137, 0.9395], ["O", 0.7574, 0.6915, 0.8564], ["O", 0.1845, 0.1137, 0.9152], ["O", 0.3139, 0.1071, 0.8585], ["O", 0.0059, 0.4844, 0.9633], ["Al", 0.966, 0.0024, 0.822], ["O", 0.9112, 0.048, 0.9073], ["O", 0.9375, 0.6612, 0.7979], ["O", 0.7144, 0.4864, 0.9006], ["O", 0.5861, 0.1835, 0.7512], ["O", 0.8486, 0.17, 0.9647], ["O", 0.3636, 0.904, 0.749], ["O", 0.2017, 0.8626, 0.9607], ["O", 0.5974, 0.2167, 0.8713], ["O", 0.0039, 0.998, 0.6512], ["Al", 0.7018, 0.9648, 0.792], ["O", 0.1785, 0.8411, 0.65], ["O", 0.9852, 0.169, 0.8124], ["O", 0.2697, 0.7116, 0.7036], ["O", 0.6907, 0.6962, 0.9139], ["O", 0.816, 0.6426, 0.6495], ["O", 0.7826, 0.2801, 0.6962], ["O", 0.1198, 0.6268, 0.7555], ["Al", 0.4642, 0.36, 0.6811], ["Mg", 0.8863, 0.8552, 0.8823], ["Al", 0.6886, 0.6682, 0.6703], ["Al", 0.9542, 0.2938, 0.6737], ["Al", 0.375, 0.7034, 0.8836], ["Mg", 0.677, 0.0318, 0.9399], ["O", 0.9251, 0.1243, 0.699], ["Al", 0.2021, 0.9486, 0.8325], ["Mg", 0.966, 0.4701, 0.7297], ["O", 0.9759, 0.7517, 0.905], ["O", 0.7509, 0.274, 0.9247], ["Mg", 0.1441, 0.3512, 0.7976], ["O", 0.6761, 0.9813, 0.754], ["O", 0.4929, 0.2204, 0.6973], ["O", 0.1376, 0.3426, 0.6521], ["O", 0.8207, 0.8165, 0.6958], ["Al", 0.854, 0.977, 0.6739], ["Al", 0.3411, 0.8215, 0.9387], ["O", 0.4642, 0.4212, 0.7616], ["Al", 0.6243, 0.572, 0.8805], ["O", 0.6712, 0.8514, 0.9638], ["O", 0.0657, 0.8637, 0.7401], ["Mg", 0.187, 0.0159, 0.6709]]}, "definitions": "The barrier for holes is the channel's valence edge less the insulator's, and that for electrons is the insulator's conduction edge less the channel's. By our own rule, the glass's valence edge passes over one filled level for every 20 anions, which in oxides usually puts it 0.2 to 0.7 eV under the highest, and with nitrogen can put it further. Its conduction edge passes over up to as many empty levels that are spread over fewer than ten atoms.", "run_times": ["r²SCAN and HSE06 on the channel's crystal (8 atoms): 8 s on 16 vCPUs (Intel Xeon).", "melt, quench and vibrations of the glass with PET-MAD, 6 runs (120 atoms): 1,024 to 1,135 s each on 4 vCPUs (Intel Xeon).", "r²SCAN relaxation of the glass in the DFT code, 6 runs (120 atoms): 125 to 513 s each on 16 vCPUs (AMD EPYC, Intel Xeon).", "levels of the glass in the DFT code, once with HSE06 and twice with dielectric-dependent PBE0, 6 runs (120 atoms): 179 to 343 s each on 16 vCPUs (AMD EPYC, Intel Xeon).", "melt and quench of the insulator on the channel with PET-MAD, 10 runs (300 atoms): 950 to 1,777 s each on 16 vCPUs (AMD EPYC, Intel Xeon).", "r²SCAN relaxation of the stack in the DFT code, 10 runs (396 atoms): 153 to 339 s each on 16 vCPUs (Intel Xeon)."]}